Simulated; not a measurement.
{"material": "amorphous Si oxynitride with 75% N", "nominal_atomic_percent": {"N": 44.44, "O": 14.81, "Si": 40.74}, "how_its_cells_were_made": "The learned potential PET-MAD-S 1.6 cooled 6 melts of about 102 atoms (starting temperature 3800 to 4300 K) at 84 to 94 K/ps, with its pressure corrected to DFT's, to 45% of their starting temperature, and then to 300 K in a few ps. VASP, in r²SCAN+rVV10 without spin, then relaxed each glass's atoms and volume at 0 K. Springs kept the hot anions from pairing. So fast a quench leaves more disorder than a real glass has, and the composition may really crystallise or unmix.", "cell": "Number 1 of 6. One cell's values scatter about the glass's.", "atoms_in_the_cell": {"N": 46, "O": 15, "Si": 42}, "structure": {"method": "A learned potential's quench, last relaxed in r²SCAN+rVV10 by our DFT code.", "cubic_cell_side_angstrom": 10.402, "positions_angstrom": {"N": [[5.75, 6.68, 2.76], [7.53, 3.75, 6.96], [7.75, 5.05, 4.58], [4.26, 8.25, 0.93], [0.56, 1.87, 2.6], [0.89, 0.82, 8.82], [0.3, 6.01, 4.29], [3.26, 2.25, 8.53], [5.88, 6.35, 7.24], [10.09, 2.79, 0.31], [2.83, 4.49, 4.48], [1.44, 9.95, 2.5], [2.64, 7.07, 3.14], [6.91, 7.9, 4.68], [4.6, 3.08, 5.68], [9.41, 0.02, 0.9], [7.3, 8.45, 1.29], [7.01, 4.82, 1.12], [7.55, 2.09, 1.47], [0.93, 8.76, 4.85], [3.3, 1.68, 3.42], [3.04, 4.94, 7.38], [4.01, 5.32, 1.49], [6.01, 3.78, 3.03], [4.97, 5.79, 5.02], [0.66, 3.27, 7.84], [2.47, 3.97, 10.01], [4.7, 8.38, 6.48], [6.08, 1.4, 7.73], [9.2, 4.11, 2.64], [8.16, 6.04, 8.77], [9.34, 7.33, 6.38], [5.83, 8.84, 9.1], [10.32, 1.01, 5.82], [5.14, 0.49, 5.24], [3.74, 10.22, 9.12], [9.24, 8.75, 9.21], [4.87, 2.77, 0.74], [6.45, 4.13, 9.05], [3.6, 9.41, 4.07], [1.52, 8.82, 9.92], [8.58, 1.87, 9.02], [1.43, 4.5, 2.16], [2.59, 0.01, 6.6], [3.5, 7.39, 8.7], [7.52, 2.0, 5.13]], "O": [[5.94, 6.59, 10.11], [2.62, 1.43, 0.79], [1.95, 6.52, 0.63], [9.08, 0.16, 3.53], [8.59, 6.91, 2.95], [5.47, 0.5, 2.39], [9.79, 3.54, 5.42], [1.97, 2.51, 5.73], [0.45, 9.17, 7.35], [6.19, 0.63, 10.26], [0.9, 6.44, 8.8], [1.76, 6.9, 6.41], [7.41, 8.3, 7.35], [8.22, 9.94, 5.8], [9.95, 7.54, 0.86]], "Si": [[5.47, 0.13, 8.88], [4.48, 0.44, 3.67], [5.85, 1.83, 6.0], [8.76, 1.6, 0.36], [0.97, 10.01, 6.06], [0.35, 9.61, 8.91], [0.46, 2.6, 6.21], [5.95, 1.5, 1.2], [3.96, 9.71, 5.76], [2.09, 1.17, 2.31], [0.43, 7.23, 5.54], [10.33, 2.29, 9.05], [9.16, 5.55, 3.65], [8.69, 7.53, 8.06], [7.07, 5.42, 10.0], [8.15, 3.59, 5.43], [2.59, 0.72, 8.21], [6.98, 5.16, 7.73], [3.4, 2.53, 10.26], [6.1, 5.27, 3.88], [5.9, 8.13, 0.26], [4.12, 6.94, 2.14], [8.87, 8.78, 0.52], [3.25, 8.69, 9.86], [7.14, 7.64, 2.91], [5.64, 7.19, 5.69], [5.33, 4.27, 1.48], [1.81, 5.52, 3.57], [7.61, 3.65, 2.18], [5.08, 7.67, 8.04], [10.25, 0.3, 2.42], [8.77, 0.79, 5.02], [0.16, 3.37, 1.88], [3.16, 2.82, 4.67], [8.05, 8.38, 5.86], [2.33, 3.68, 8.29], [2.3, 6.47, 7.87], [0.82, 7.3, 10.24], [3.93, 4.71, 5.86], [7.17, 2.68, 8.33], [2.44, 5.02, 0.9], [2.11, 8.72, 3.55]]}}, "density": {"method": "The volume that VASP's r²SCAN+rVV10 gave after the learned potential's quench.", "known_error": "It was 4% from the measured density (root mean square) in 45 oxide glasses and dense films.", "g_per_cm3": 3.04}, "thermal_conductivity": {"method": "Calculated by the harmonic theory of Allen and Feldman, in r²SCAN+rVV10 without spin, by our plane-wave PAW DFT code. That relaxed the cell's atoms again at its volume, to 0.003 eV/Å, and found its force constants by perturbation theory, at 500 eV and Γ. They were interpolated to 4×4×4 wavevectors, with the long-ranged forces of the Born charges. A mode's diffusivity sums its couplings to the others by the heat flux, and we gave that sum's delta function a Gaussian's standard deviation of 1.8 meV, which is four spacings of the lower half of the modes. The modes have Bose–Einstein statistics, and the structure is frozen at every temperature. Anharmonicity, the long free paths of sound waves, any electrons' heat and a film's interfaces are left out.", "known_error": "It usually reads low, and it failed its check on films. For about 55 bulk oxide glasses at room temperature, it gave a median 0.8 of the measured value, and 0.65 to 1.1 for eight in ten. About a quarter of those were measured as diffusivities, which we multiplied by our own heat capacities. For 19 oxide and nitride films the median was 0.8 too, but that range was 0.5 to 1.6, and it predicted the changes between one laboratory's films no better than assuming none. In–Zn and In–Ga–Zn oxides read 0.45 to 0.75, and no oxide of Hf or Zr could be checked. Other temperatures are nearly unchecked, and the cold values can be much lower still, as Si₃N₄'s was at 100 K.", "cautions": ["Some of these results are doubtful; see the notes after them."], "at_300_k_w_per_m_k": 1.38, "along_x_y_and_z_at_300_k_w_per_m_k": [1.39, 1.37, 1.38], "by_temperature_w_per_m_k": {"100 K": 0.492, "150 K": 0.804, "200 K": 1.05, "250 K": 1.24, "300 K": 1.38, "400 K": 1.57, "500 K": 1.69, "600 K": 1.77}, "notes_on_the_results": {"cautions": ["In this cell, halving or doubling the Gaussian changes the value at 100 K by 19%."]}}, "dielectric_response": {"method": "Perturbation theory in r²SCAN+rVV10 by our DFT code, on a shifted 2×2×2 mesh, with the ions' part from the harmonic modes at Γ. One soft mode can dominate that part in a cell.", "known_error": "These weren't themselves checked against measurements. In 356 oxide cells both constants were a median 2% above those of a method in VASP, whose static constant erred by about 25% against measured oxides. That one was 1.6 to 1.8 times too high for five of nine films with much La or Zr, and only 0.4 to 0.6 of the four highest measured constants, those of Nb₂O₅, SrTa₂O₆, LaLuO₃ and a bismuth borate.", "electronic_dielectric_constant": 3.77, "static_dielectric_constant": 7.51, "mean_born_charges_e": {"N": -2.36, "O": -1.99, "Si": 3.3}}, "run_times": ["r²SCAN+rVV10 relaxation, perturbation theory with a field and Allen–Feldman sums in our DFT code (103 atoms): 383 s on 16 vCPUs (AMD EPYC)."]}